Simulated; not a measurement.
{"formula": "Sr3IrIn3Ge2", "space_group": "P-62m", "property": "Mössbauer parameters", "of": {"nucleus": "193Ir"}, "method": {"name": "r²SCAN", "program": "dft", "known_error": "These runs use's own PAW data, which differ from the ground state's."}, "notes": ["Spin–orbit coupling is left out, which can move the gradients at and beside Ir and In. In our tests it moved some heavy elements' by next to nothing, and Bi's in Bi₂Se₃ by over half."], "structure": {"cell": {"a": 7.509, "c": 4.622}, "sites": [["Sr", "3f", 0.4141, 0, 0], ["Ir", "1a", 0, 0, 0], ["In", "3g", 0.7649, 0, 0.5], ["Ge", "2d", "1/3", "2/3", 0.5]], "relaxed_in": "r²SCAN", "starting_structure": "a calculated one from the Alexandria database"}, "values": {"sites": {"Ir": {"isomer_shift_mm_per_s": -0.06, "quadrupole_splitting_mm_per_s": -1.62, "Vzz_1e21_V_per_m2": -10.5, "asymmetry": 0, "Vzz_axis": "along c"}}}, "ground_state": {"method": "r²SCAN", "program": "dft", "energy_above_hull_meV_per_atom": 94, "magnetic_order": "none"}, "notes_on_the_results": {"notes": ["The parameters are for atoms at rest. Velocities are for the γ ray of 73 keV. The splitting has the sign of eQVzz, for the ground level's tabulated quadrupole moment Q of +751 mb (Stone, IAEA, INDC(NDS)-0833, 2021).", "By Löwdin's projections in the DFT code, Ir's d orbitals hold 8.20 electrons, and dxy + dx²−y² − (dxz + dyz)/2 − dz² is +0.12, with z along the axis of Vzz. These counts move charge from anions to cations, so they compare only between sites with like neighbours, and to about 0.03 electron. A positive imbalance makes Vzz more positive, but uneven p orbitals, which aren't counted, often outweigh it.", "The isomer shift is against Ir metal, from the density at the nucleus by a straight line that is fitted to the measured shifts of 7 sites. So few sites make the known error itself unsure, and five of them are complex ions, which we calculated in salts of our own choice."]}, "run_times": {"this_property": ["r²SCAN single point with electric field gradients (9 atoms, 2,178 k-points): 54 s on 4 vCPUs (Intel Xeon).", "r²SCAN single point with electric field gradients on a coarser k-mesh as a check (9 atoms, 1,134 k-points): 61 s on 4 vCPUs (Intel Xeon).", "r²SCAN single point (9 atoms, 539 k-points): 59 s on 4 vCPUs (Intel Xeon).", "Together these used 12 vCPU-minutes."]}}